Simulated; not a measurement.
{"formula": "CuS3O9", "space_group": "Cc", "property": "magnetic ground state among collinear orders", "method": {"name": "r²SCAN", "program": "dft", "known_error": "On insulators without a U in our tests, it told rightly whether a magnet has a net moment or is an antiferromagnet in 124 of 135, missed measured ordered moments by 0.4 μB on average, and gave an order to 9 of 22 that really have none. Its competing phases and elements may have used one too. Put on one zero, their energies agreed within 0.13 meV per atom in nine of ten, but about one magnetic run in fifty ended in another state."}, "notes": ["The moments are spins alone, and a site's is that within a sphere whose radius is about 0.4 of its atom's shortest bond.", "A label such as O2 counts that element's sites, in the structure's order.", "r²SCAN binds monovalent Cu in oxides too weakly against divalent Cu and the metal, by about 0.1 eV for each Cu atom in our test against measurement. So it makes Cu₂O unstable against CuO and Cu, though the real one is stable."], "caution": "Some of these results are doubtful; see the notes after them.", "structure": {"cell": {"a": 13.399, "b": 7.485, "c": 8.819, "beta": 126.75}, "sites": [["Cu", "4a", 0, 0.2422, 0], ["S", "4a", 0.1026, 0.457, 0.8038], ["S", "4a", 0.2379, 0.039, 0.7593], ["S", "4a", 0.364, 0.4897, 0.6234], ["O", "4a", 0.0514, 0.3308, 0.6548], ["O", "4a", 0.0801, 0.3531, 0.251], ["O", "4a", 0.0824, 0.4232, 0.947], ["O", "4a", 0.1643, 0.0405, 0.0726], ["O", "4a", 0.253, 0.4335, 0.9143], ["O", "4a", 0.3202, 0.3352, 0.6608], ["O", "4a", 0.3321, 0.0756, 0.4106], ["O", "4a", 0.3925, 0.3534, 0.2418], ["O", "4a", 0.4629, 0.46, 0.601]], "relaxed_in": "r²SCAN", "starting_structure": "a calculated one from the Alexandria database"}, "values": {"magnetic_order": "antiferromagnetic", "kind_of_order_is_decided_in_this_method": true, "net_moment_μB_per_formula_unit": 0.0, "site_moments_μB": {"Cu": [0.72, -0.72], "O2": [0.04, -0.04], "O8": [0.05, -0.05], "O9": [0.05, -0.05]}, "list_of_orders": [{"order": "the ground state's order (spins opposed in half of the Cu–Cu pairs at 5.38 Å and none at 5.71 Å)", "energy_meV_per_magnetic_atom": -10.3}, {"order": "spins opposed in all of the Cu–Cu pairs at 5.38 Å and all at 5.71 Å", "energy_meV_per_magnetic_atom": -9.0}, {"order": "spins opposed in none of the Cu–Cu pairs at 5.38 Å and all at 5.71 Å", "energy_meV_per_magnetic_atom": -8.9}, {"order": "spins opposed in half of the Cu–Cu pairs at 5.38 Å and half at 5.71 Å", "energy_meV_per_magnetic_atom": -4.5}, {"order": "parallel spins", "energy_meV_per_magnetic_atom": 0}]}, "ground_state": {"method": "r²SCAN", "program": "dft", "energy_above_hull_meV_per_atom": 29}, "notes_on_the_results": {"notes": ["By their coarse meshes of k-points, the list's energies can be several meV off.", "Spins are opposed in half of the Cu–Cu pairs at 5.38 Å and in none at 5.71 Å. The spins form (110) layers 3.0 to 3.2 Å apart, two up and two down.", "This is the lowest state found from ten collinear starts. The list's distances and energies, per Cu, are from rougher runs with fewer k-points, on the structure relaxed from parallel spins. With the full k-points, and relaxed only where that promised a gain, this state lies 10.3 meV per Cu below parallel spins. Relaxing this order promised next to no gain, so its structure is the one to which the parallel start relaxed. The list leaves out further states, from −4.5 up.", "Without a U, the gap in r²SCAN of a compound with moments on an open d shell can be several times too narrow."]}}